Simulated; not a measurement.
{"formula": "Dy3FeGaS7", "space_group": "P6_3", "property": "orbital make-up of the electronic states", "method": {"name": "r²SCAN, with Löwdin's projections of the states", "program": "our DFT code", "known_error": "In our tests on 61 crystals, our DFT code and VASP agreed within 0.05 eV on a centre and 1 point on a share nine times in ten, but another choice of orbitals often changes a share by 10 to 60% of itself, and typically moves a centre by 0.1 eV, or by 0.3 for an early metal's d and 0.7 for a metal's p."}, "notes": ["Our DFT code projects the states on free atoms' orbitals, made orthogonal by Löwdin's method, and our own script averages over energy, so counts and shares are approximate.", "A shell's centre is the mean energy of the middle 80% of its filled states, over all its element's atoms, and its marks are the means around their 10% and 90% points. Its count includes its share of the bonds, so a formally empty shell has one too.", "Energies are from the valence-band top, and states are counted down to −12 eV, or −17 for Dy 5d, Ga 4s, Ga 4p and S 3p. A shell may have gaps between its marks, so its centre is a mean and needn't be a level. Weight in a distant band can pull a mark far out, and the centre too.", "The shares of the highest filled and the lowest empty state are means over any states that are degenerate with them. Those within 0.3 eV can differ, since a flatter band nearby can outweigh that state.", "The rest of the states lies in shells that aren't named, such as most elements' outer s, or in no orbital, as between the atoms. Most metals' empty p shells aren't projected on, so their neighbours' counts and shares take in part of that weight.", "The d shell of Dy is wide enough to take in part of the neighbours' states, so its weight in the filled states can be too high.", "The remaining notes are on the crystal's structure and ground state.", "Dy is calculated as trivalent, with its 4f electrons held in the core, so their moment and levels are left out. Its PAW file is pslibrary's, regenerated with an added f projector that was set by agreement with VASP.", "r²SCAN can choose the wrong magnetic order, or give one to a crystal that really has none."], "caution": "The crystal's structure or ground state is in some doubt; see the notes after the results.", "values": {"filled_shells": {"Dy 5d": {"electrons_per_atom": 1.8, "centre_eV": null, "lower_mark_eV": null, "upper_mark_eV": -2.0}, "Fe 3d": {"electrons_per_atom": 6.4, "centre_eV": -3.24, "lower_mark_eV": -5.2, "upper_mark_eV": -0.5}, "Ga 4s": {"electrons_per_atom": 0.9, "centre_eV": -8.7, "lower_mark_eV": -14.0, "upper_mark_eV": -4.9}, "Ga 4p": {"electrons_per_atom": 1.7, "centre_eV": null, "lower_mark_eV": null, "upper_mark_eV": -2.6}, "S 3p": {"electrons_per_atom": 4.7, "centre_eV": -3.31, "lower_mark_eV": -5.4, "upper_mark_eV": -1.6}}, "shares_within_0.3_eV_of_the_valence_band_top_percent": {"Fe 3d": 74, "S 3p": 18, "Dy 5d": 5, "the rest": 3}, "shares_within_0.3_eV_of_the_conduction_band_bottom_percent": {"Fe 3d": 76, "S 3p": 10, "Dy 5d": 9, "the rest": 5}, "shares_of_the_highest_filled_state_percent": {"Fe 3d": 70, "S 3p": 24, "Dy 5d": 4, "the rest": 2}, "shares_of_the_lowest_empty_state_percent": {"Fe 3d": 71, "Dy 5d": 15, "S 3p": 9, "the rest": 5}}, "structure": {"cell": {"a": 9.6, "c": 6.138}, "sites": [["Dy", "6c", 0.1547, 0.3774, 0], ["Fe", "2a", 0, 0, 0.1722], ["Ga", "2b", "1/3", "2/3", 0.5747], ["S", "2b", "1/3", "2/3", 0.2091], ["S", "6c", 0.0887, 0.5684, 0.7328], ["S", "6c", 0.1031, 0.2383, 0.4124]], "relaxed_in": "r²SCAN", "starting_structure": "a measured one from the Crystallography Open Database"}, "ground_state": {"method": "r²SCAN", "program": "our DFT code", "energy_above_hull_meV_per_atom": 15, "magnetic_order_without_4f_moments": "antiferromagnetic", "kind_of_order_is_decided_in_this_method": false}, "notes_on_the_results": {"notes": ["Part of Dy 5d lies far down, among the s bands, which pull its lower mark down to −13.0 eV, and can pull its centre too, which comes out at −4.65 eV, so neither is given as a value.", "Part of Ga 4p lies far down, among the s bands, which pull its lower mark down to −13.2 eV, and can pull its centre too, which comes out at −7.29 eV, so neither is given as a value.", "The remaining notes are on the crystal's structure and ground state.", "The magnetic order is undecided, since the states that were compared may fill their orbitals differently.", "A distortion to a lower symmetry strains the crystal by up to 0.5% and shifts atoms by up to 0.04 Å, which is averaged out in the structure that is given.", "Without a U, the gap in r²SCAN of a compound with moments on an open d shell can be several times too narrow."]}, "run_times": {"this_property": ["Our DFT code, r²SCAN single point with density of states (24 atoms, 80 k-points, 441-point k-mesh for the density of states, spin-polarised): 15 min on 16 vCPUs (AMD EPYC)."]}}